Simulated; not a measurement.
{"material": "amorphous SiO₂/largely crystalline HfO₂ with an oxide layer of 50% Gd and 50% Ge", "family": "dipole layers between amorphous silica and largely crystalline hafnia", "design": {"dopant": "Ge", "codopant": "Gd", "share": 50}, "added_cations_1e14_per_cm2": {"Gd": 3.63, "Ge": 3.63}, "method": "Learned potentials made this structure. NEP89 quenched the two films, and PET-MAD relaxed them, and then, with every mass set to 25 u, melted the middle of the stack at 5000 K, held it at 3200 K for 4.5 ps, cooled it to 1400 K in 9 ps and then to 100 K, and relaxed it. r²SCAN in VASP at 420 eV (PAW, Γ point, dipole correction) then relaxed it for up to 12 steps, towards 0.12 eV/Å. Atoms tagged 0 stayed where the potentials put them, and those tagged 2 moved as one body. A threshold shift is the vacuum step of a blank, which is the same stack with a layer of HfO₂, less this stack's. The learned potential is poor for open 4f shells, so it melted Y in place of Gd, and only the DFT relaxation tells the two apart. There Gd is trivalent, with its 4f electrons held in the core, so their levels are left out of the gap. Our DFT code has no PAW file of Eu, Gd or Yb with 4f in the core, so VASP calculated these cells. The undoped ones are our DFT code's.", "check_against_measurements": "This method missed its check: for six elements, differences between mean shifts were 0.32 V off, where 0.25 was allowed and predicting no change gives 0.44. That supports a large change's direction, and not its size. The other quantities are unchecked. Measured with Gd alone, in other stacks: about −0.35 V from a cap of unknown dose, though +0.11 V without the gate's silicon overlayer (Caraveo-Frescas et al., Applied Physics Letters, 2012). No measured shift was compared for Ge.", "limits": "There is no silicon channel, gate metal or fixed charge, and the layer was put at the interface by hand. The potentials have no explicit long-range electrostatics. PET-MAD's energies favour large dipoles more than r²SCAN's do, so it probably exaggerates differences between layers. The slab's free faces can set its gap. The melt's height is fixed by an assumed volume for each oxide, which the added thickness mostly repeats.", "note": "This is one small glass. Its step scatters from glass to glass by 0.6 to 1.2 V, depending on the layer, so only the mean of many is a prediction. A state's shares are of its weight inside VASP's PAW spheres, and another division would give other shares.", "zero_of_the_shifts": "The blank only adds HfO₂ to HfO₂, which should shift nothing, yet its vacuum step lies 0.26 ± 0.05 V from that of the stack with no layer, for an unknown cause. So the zero of these shifts is unsure by about that much, and those from the blank were mostly more negative than the measured ones.", "threshold_shift_of_all_cells_V": {"mean": -0.28, "standard_error": 0.069, "cells": 125, "mean_from_the_stack_with_no_layer": -0.024}, "r2SCAN": {"vacuum_step_hafnia_less_silica_eV": -2.888, "slab_gap_eV": 3.186, "highest_filled_state_shares": {"O": 0.97, "Si": 0.01, "Hf": 0.0, "Gd": 0.02, "Ge": 0.0}, "lowest_empty_state_shares": {"O": 0.15, "Si": 0.0, "Hf": 0.84, "Gd": 0.0, "Ge": 0.01}, "threshold_shift_V": 1.592, "largest_force_left_eV_per_angstrom": 0.154, "dopants": {"Gd": {"effective_coordination_number": 5.3, "oxygen_bond_angstrom": 2.305, "share_of_its_oxygens_on_Si": 0.37, "share_of_its_oxygens_on_Hf": 0.63}, "Ge": {"effective_coordination_number": 4.3, "oxygen_bond_angstrom": 1.798, "share_of_its_oxygens_on_Si": 0.35, "share_of_its_oxygens_on_Hf": 0.47}}, "Si_O_Si_bridges": 41, "oxygens_on_one_Si": 14, "O_O_bonds": 0}, "structure_from_the_learned_potentials": {"cell_angstrom": [10.5, 10.5, 29.0], "elements": "O O Si O O O O Si O O O Si O O O Si O Si Si O O O O O O O Si O Si Si O O O Si O O Si O Si O Si O O O O Si O O Si O Si O O O O Si O O Si O O Si Si O O Si Si O Si Si O O O O Hf O O O O O O O O O Hf Hf O Hf Hf O O Hf O Hf O O O Hf O Hf Hf O O O O O O Hf Hf O O O Hf Hf O O Hf O Hf O O Hf O O O Hf O O O O Hf Hf O Hf O O O Hf O O O O Hf Hf Gd O Ge Gd O O O Ge Ge O O O O Gd O O Gd O O O O Ge", "tags": "1000100110000110010010110010011010101111100110011111001110000100111100112212111222122212111221121121212122212211121212112222122111122211211121211111111111111111111111", "positions_angstrom": [[6.426, 9.219, 9.774], [10.329, 9.98, 5.367], [3.38, 1.358, 6.07], [6.757, 5.049, 8.264], [0.699, 9.239, 9.902], [6.169, 8.656, 5.566], [4.841, 9.188, 7.749], [3.706, 8.629, 11.86], [3.348, 3.469, 14.636], [3.032, 5.545, 5.142], [8.821, 7.913, 5.443], [7.364, 7.682, 6.11], [7.902, 3.769, 6.295], [7.867, 7.169, 10.199], [1.496, 2.754, 12.615], [0.332, 0.782, 6.185], [10.494, 8.426, 7.475], [4.068, 2.134, 9.087], [10.331, 9.633, 8.564], [9.469, 2.91, 8.291], [9.255, 5.086, 10.101], [4.723, 3.605, 8.891], [4.846, 5.899, 10.138], [5.034, 0.887, 9.509], [10.488, 4.592, 6.587], [1.016, 7.548, 5.176], [10.031, 3.803, 9.559], [3.54, 8.05, 5.804], [9.413, 3.357, 6.73], [3.75, 6.412, 16.533], [6.189, 1.672, 19.609], [0.295, 0.471, 7.789], [10.125, 2.785, 10.811], [10.304, 8.426, 5.845], [3.037, 7.89, 17.139], [1.853, 0.997, 5.749], [0.944, 9.705, 11.458], [6.852, 4.564, 10.714], [2.467, 1.864, 11.616], [9.411, 1.974, 13.318], [9.918, 4.636, 14.534], [9.912, 2.078, 5.863], [6.963, 6.157, 5.806], [3.912, 4.308, 11.996], [0.925, 4.481, 9.045], [3.625, 4.202, 5.908], [1.872, 6.428, 7.307], [2.222, 9.109, 12.299], [7.68, 8.407, 9.204], [2.904, 2.402, 10.164], [5.764, 4.72, 9.503], [1.454, 0.712, 11.236], [3.558, 1.579, 7.677], [3.666, 2.724, 5.218], [3.808, 1.652, 12.537], [5.009, 9.759, 9.292], [3.918, 9.161, 10.329], [4.324, 0.111, 5.603], [2.386, 6.914, 5.823], [5.187, 4.408, 6.275], [7.48, 7.823, 7.71], [8.038, 5.73, 10.953], [4.714, 9.126, 6.148], [2.556, 3.998, 7.131], [10.194, 9.633, 12.452], [10.364, 2.911, 12.398], [4.476, 5.827, 11.749], [0.505, 3.703, 15.442], [6.7, 4.818, 6.652], [1.29, 4.928, 7.543], [8.211, 6.025, 12.502], [8.807, 9.576, 9.085], [6.312, 5.64, 23.794], [1.061, 8.394, 22.033], [1.02, 7.121, 15.895], [1.053, 5.666, 21.842], [0.819, 8.989, 15.447], [9.837, 4.577, 20.21], [4.375, 9.779, 18.169], [4.565, 8.396, 22.022], [4.564, 0.421, 21.837], [6.312, 0.39, 23.789], [2.664, 6.976, 19.801], [2.809, 5.641, 23.788], [9.814, 9.514, 22.331], [8.06, 1.677, 23.426], [0.893, 4.409, 18.06], [8.06, 6.926, 23.424], [2.578, 3.264, 18.34], [8.446, 2.109, 18.82], [2.899, 9.584, 20.176], [4.561, 1.679, 23.42], [4.56, 3.144, 22.031], [6.633, 3.22, 18.361], [4.645, 3.609, 18.659], [9.811, 8.079, 23.858], [0.423, 7.008, 17.795], [8.272, 5.761, 19.659], [6.309, 8.081, 23.846], [4.402, 5.478, 19.616], [4.561, 6.931, 23.415], [6.042, 3.168, 13.759], [6.309, 2.831, 23.855], [8.276, 4.478, 18.023], [1.057, 3.142, 22.031], [9.808, 5.637, 23.794], [8.067, 8.391, 22.033], [9.766, 3.022, 17.567], [9.806, 4.261, 22.324], [9.808, 2.829, 23.851], [2.959, 1.605, 19.545], [9.795, 9.966, 20.14], [7.901, 0.397, 19.685], [2.808, 4.262, 22.324], [7.998, 7.242, 18.3], [2.815, 8.08, 23.845], [1.198, 0.429, 19.672], [9.815, 0.388, 23.803], [9.721, 8.484, 18.575], [9.877, 7.148, 20.073], [2.809, 2.83, 23.851], [2.814, 9.513, 22.32], [8.067, 0.415, 21.846], [4.562, 5.666, 21.838], [5.025, 7.337, 18.974], [1.06, 1.677, 23.423], [2.816, 0.389, 23.788], [6.411, 4.837, 20.012], [2.644, 4.448, 20.169], [6.284, 9.722, 20.224], [7.522, 2.305, 14.866], [6.311, 4.262, 22.325], [8.058, 3.138, 22.031], [1.058, 6.928, 23.422], [2.531, 2.086, 16.707], [8.391, 4.243, 14.934], [8.059, 5.665, 21.842], [0.947, 5.801, 19.595], [5.517, 6.074, 12.924], [1.027, 9.687, 18.166], [1.057, 0.419, 21.842], [9.189, 1.789, 16.092], [6.318, 9.514, 22.32], [4.629, 0.482, 19.782], [6.315, 8.362, 17.284], [6.914, 8.308, 15.0], [3.472, 8.295, 18.908], [9.919, 0.031, 14.318], [5.324, 6.544, 16.275], [1.451, 0.957, 14.704], [3.357, 5.372, 17.725], [1.908, 2.603, 15.064], [5.887, 9.584, 14.267], [7.138, 0.379, 14.245], [10.063, 6.182, 14.977], [3.429, 7.038, 11.879], [8.139, 9.759, 18.059], [7.044, 6.134, 14.24], [10.234, 4.42, 12.982], [2.71, 6.263, 15.311], [2.632, 10.181, 16.219], [6.516, 2.582, 16.548], [4.67, 9.885, 15.49], [4.967, 9.122, 12.808], [0.618, 2.021, 18.695], [4.4, 3.179, 13.243]]}, "structure_after_r2SCAN": {"cell_angstrom": [10.5, 10.5, 29.0], "elements": "O O Si O O O O Si O O O Si O O O Si O Si Si O O O O O O O Si O Si Si O O O Si O O Si O Si O Si O O O O Si O O Si O Si O O O O Si O O Si O O Si Si O O Si Si O Si Si O O O O Hf O O O O O O O O O Hf Hf O Hf Hf O O Hf O Hf O O O Hf O Hf Hf O O O O O O Hf Hf O O O Hf Hf O O Hf O Hf O O Hf O O O Hf O O O O Hf Hf O Hf O O O Hf O O O O Hf Hf Gd O Ge Gd O O O Ge Ge O O O O Gd O O Gd O O O O Ge", "tags": "1000100110000110010010110010011010101111100110011111001110000100111100112212111222122212111221121121212122212211121212112222122111122211211121211111111111111111111111", "positions_angstrom": [[6.403, 9.212, 9.783], [10.329, 9.98, 5.367], [3.38, 1.358, 6.07], [6.757, 5.049, 8.264], [0.748, 9.234, 9.853], [6.169, 8.656, 5.566], [4.841, 9.188, 7.749], [3.592, 8.629, 11.71], [3.237, 3.455, 14.55], [3.032, 5.545, 5.142], [8.821, 7.913, 5.443], [7.364, 7.682, 6.11], [7.902, 3.769, 6.295], [7.841, 7.156, 10.194], [1.392, 2.742, 12.638], [0.332, 0.782, 6.185], [10.494, 8.426, 7.475], [4.066, 2.136, 9.075], [10.331, 9.633, 8.564], [9.469, 2.91, 8.291], [9.2, 5.036, 10.128], [4.723, 3.605, 8.891], [4.802, 5.929, 10.03], [5.061, 0.913, 9.501], [10.488, 4.592, 6.587], [1.016, 7.548, 5.176], [10.024, 3.814, 9.531], [3.54, 8.05, 5.804], [9.413, 3.357, 6.73], [3.416, 6.239, 16.181], [5.749, 1.489, 19.147], [0.295, 0.471, 7.789], [10.17, 2.725, 10.712], [10.304, 8.426, 5.845], [2.677, 7.72, 16.812], [1.853, 0.997, 5.749], [0.88, 9.686, 11.407], [6.781, 4.57, 10.719], [2.386, 1.856, 11.58], [9.223, 1.922, 13.149], [9.751, 4.569, 14.368], [9.912, 2.078, 5.863], [6.963, 6.157, 5.806], [3.75, 4.348, 11.87], [0.91, 4.52, 9.053], [3.625, 4.202, 5.908], [1.872, 6.428, 7.307], [2.164, 9.142, 12.272], [7.666, 8.405, 9.204], [2.859, 2.355, 10.132], [5.744, 4.733, 9.472], [1.336, 0.725, 11.271], [3.558, 1.579, 7.677], [3.666, 2.724, 5.218], [3.718, 1.684, 12.519], [5.008, 9.787, 9.263], [3.826, 9.231, 10.224], [4.324, 0.111, 5.603], [2.386, 6.914, 5.823], [5.187, 4.408, 6.275], [7.48, 7.823, 7.71], [7.984, 5.721, 10.946], [4.714, 9.126, 6.148], [2.556, 3.998, 7.131], [10.07, 9.54, 12.293], [10.237, 2.847, 12.297], [4.329, 5.862, 11.602], [0.346, 3.605, 15.194], [6.7, 4.818, 6.652], [1.29, 4.928, 7.543], [8.109, 6.002, 12.506], [8.814, 9.56, 9.114], [5.863, 5.525, 23.43], [0.613, 8.279, 21.669], [0.779, 7.072, 15.672], [0.604, 5.551, 21.478], [0.57, 8.913, 15.2], [9.382, 4.451, 19.864], [3.9, 9.656, 17.848], [4.117, 8.281, 21.657], [4.115, 0.306, 21.472], [5.863, 0.275, 23.425], [2.219, 6.823, 19.461], [2.36, 5.526, 23.424], [9.365, 9.399, 21.967], [7.611, 1.562, 23.062], [0.477, 4.282, 17.774], [7.612, 6.811, 23.059], [2.169, 3.121, 18.011], [8.041, 2.036, 18.567], [2.464, 9.45, 19.852], [4.113, 1.564, 23.056], [4.111, 3.03, 21.667], [6.21, 3.098, 18.018], [4.233, 3.475, 18.339], [9.362, 7.964, 23.494], [0.045, 6.898, 17.527], [7.818, 5.648, 19.318], [5.86, 7.966, 23.481], [3.97, 5.343, 19.27], [4.112, 6.816, 23.051], [5.947, 3.322, 13.602], [5.86, 2.716, 23.491], [7.815, 4.384, 17.711], [0.608, 3.027, 21.666], [9.36, 5.522, 23.43], [7.619, 8.276, 21.669], [9.355, 2.946, 17.302], [9.358, 4.146, 21.959], [9.359, 2.714, 23.487], [2.53, 1.471, 19.231], [9.357, 9.844, 19.807], [7.475, 0.289, 19.325], [2.359, 4.147, 21.959], [7.592, 7.138, 17.994], [2.366, 7.966, 23.48], [0.77, 0.3, 19.322], [9.366, 0.274, 23.438], [9.296, 8.343, 18.275], [9.436, 7.018, 19.764], [2.36, 2.715, 23.486], [2.366, 9.398, 21.956], [7.618, 0.3, 21.481], [4.114, 5.551, 21.474], [4.589, 7.204, 18.692], [0.611, 1.562, 23.058], [2.367, 0.274, 23.423], [5.971, 4.706, 19.697], [2.219, 4.325, 19.83], [5.853, 9.601, 19.871], [7.348, 2.228, 14.603], [5.863, 4.147, 21.961], [7.609, 3.023, 21.667], [0.61, 6.813, 23.058], [2.301, 1.954, 16.417], [8.274, 4.098, 14.867], [7.61, 5.55, 21.478], [0.505, 5.68, 19.265], [5.336, 6.137, 12.798], [0.618, 9.512, 17.887], [0.608, 0.304, 21.478], [8.912, 1.652, 15.874], [5.869, 9.399, 21.956], [4.19, 0.357, 19.436], [5.879, 8.344, 16.997], [6.787, 8.218, 14.837], [3.033, 8.151, 18.593], [9.644, -0.098, 14.156], [4.995, 6.406, 16.0], [1.233, 0.869, 14.439], [2.958, 5.219, 17.369], [1.735, 2.542, 14.721], [5.79, 9.484, 14.062], [6.987, 0.308, 13.986], [9.827, 6.108, 14.817], [3.258, 7.054, 11.664], [7.754, 9.669, 17.724], [6.833, 5.991, 14.188], [10.05, 4.365, 12.812], [2.4, 6.182, 14.933], [2.428, 10.106, 15.885], [6.245, 2.402, 16.238], [4.585, 9.715, 15.326], [4.878, 9.085, 12.622], [0.23, 1.876, 18.32], [4.283, 3.272, 13.142]]}, "run_times": ["melt and quench of 2 cells with the learned potential PET-MAD, 64 runs (166 atoms): 2,104 to 4,694 s each on 4 vCPUs (AMD EPYC, Intel Xeon).", "r²SCAN relaxation in VASP, 128 runs (166 atoms): 551 to 18,823 s each on 16 vCPUs (AMD EPYC, Intel Xeon).", "HSE06 single point in VASP, 4 runs (166 atoms): 1,430 to 2,333 s each on 16 vCPUs (AMD EPYC, Intel Xeon)."]}